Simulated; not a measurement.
{"formula": "Zr5Ga3", "space_group": "P6_3/mcm", "property": "Bader charges", "method": {"name": "r²SCAN, with Bader's analysis of the density", "program": "our DFT code", "known_error": "In our tests on over 100 crystals, our DFT code's and VASP's mean charges of an element differed by 0.01 e in the median, and by about 0.3 e at most, in perchlorates, where our DFT code's match a calculation with all the electrons."}, "notes": ["A Bader charge is not an oxidation state: in a salt it's usually smaller, and in an alloy it also counts how the atoms share the space.", "Our own script averages the atoms' charges, and gives any maximum of the density on a bond between two like atoms of a non-metal or metalloid to those atoms.", "Electrons between the atoms, as in an electride, count as an atom's unless the density has a maximum there."], "caution": "The crystal's structure or ground state is in some doubt; see the notes after the results.", "values": {"mean_charges_e": {"Zr": 1.09, "Ga": -1.82}, "mean_basin_volumes_Å3": {"Zr": 17.8, "Ga": 24.8}}, "structure": {"cell": {"a": 8.091, "c": 5.768}, "sites": [["Zr", "4d", "1/3", "2/3", 0], ["Zr", "6g", 0.2429, 0, 0.25], ["Ga", "6g", 0.6079, 0, 0.25]], "relaxed_in": "r²SCAN", "starting_structure": "a calculated one from the Materials Project"}, "ground_state": {"method": "r²SCAN", "program": "our DFT code", "energy_above_hull_meV_per_atom": 4, "magnetic_order": "ferromagnetic"}, "notes_on_the_results": {"notes": ["The remaining notes are on the crystal's structure and ground state.", "Learned potentials relaxed some other structures of this formula and put them higher, and DFT didn't calculate them, so one may still be lower.", "DFT often gives a metal weak moments that the real one lacks, so this one's may not be real."]}, "run_times": {"this_property": ["Our DFT code, r²SCAN single point with Bader charges (16 atoms, 324 k-points, spin-polarised): 47 s on 16 vCPUs (AMD EPYC)."]}}